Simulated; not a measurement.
{"formula": "AgNbO(SeO3)2", "space_group": "Cmcm", "property": "band gap", "method": {"name": "HSE06, without phonons or spin–orbit coupling, but for the values that name the coupling", "program": "dft", "known_error": "In our tests on 25 oxides of early transition metals to which it gave 2 to 4 eV, HSE06 missed the measured gap, mostly an edge of absorption, by 0.4 eV on average, and was usually too wide."}, "notes": ["Coordinates of k are in the reciprocal axes of the conventional cell."], "structure": {"cell": {"a": 10.691, "b": 7.748, "c": 7.288}, "sites": [["Ag", "4a", 0, 0, 0], ["Nb", "4b", 0, 0.5, 0], ["Se", "8g", 0.2127, 0.2351, 0.25], ["O", "4c", 0, 0.5829, 0.25], ["O", "8g", 0.1462, 0.0406, 0.25], ["O", "16h", 0.1318, 0.3287, 0.0665]], "relaxed_in": "r²SCAN+rVV10", "starting_structure": "a measured one from the Crystallography Open Database"}, "values": {"band_gap_eV": 2.88, "gap_type": "direct", "valence_top_at": "zone-boundary point k = (0.5, 0.5, 0)", "conduction_bottom_at": "zone-boundary point k = (0.5, 0.5, 0)", "least_direct_gap_eV": 2.88, "band_gap_with_spin_orbit_eV": 2.84}, "measured": ["Measured: band gap 3.12 eV (powder, 295 K, diffuse reflectance)."], "ground_state": {"method": "r²SCAN+rVV10", "program": "dft", "energy_above_hull_meV_per_atom": 0, "band_gap_eV": 1.78, "magnetic_order": "none"}, "notes_on_the_results": {"notes": ["The gap with spin–orbit coupling is HSE06's, less the 0.04 eV that the coupling takes from the gap in r²SCAN on this structure."]}, "run_times": {"this_property": ["HSE06 single point (22 atoms, 48 k-points): 27 s on 16 vCPUs (AMD EPYC).", "r²SCAN single point, 2 runs (22 atoms): 11 s (36 k-points) and 24 s (128 k-points) on 4 vCPUs (AMD EPYC).", "r²SCAN single point with band energies (22 atoms, 36 k-points, bands at 53 k-points): 8 s on 16 vCPUs (AMD EPYC).", "r²SCAN single point with band energies (22 atoms, 36 k-points, bands at 17 k-points): 15 s on 4 vCPUs (AMD EPYC).", "r²SCAN+SOC single point with band energies (22 atoms, 36 k-points, with a search for the band edges over many further k-points): 19 s on 16 vCPUs (AMD EPYC).", "Together these used 18 vCPU-minutes.", "Of these, the runs added for a study of the band edges with spin–orbit coupling (methods run: r²SCAN, r²SCAN+SOC) used 11 vCPU-minutes.", "A calculation may also rest on runs that weren't added for it."]}}